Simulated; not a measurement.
{"formula": "K2PtCl6", "space_group": "Fm-3m", "property": "point defect", "of": {"defect": "F on Cl's site"}, "method": {"name": "r²SCAN+rVV10 supercell at one k-point, searched from several starting structures in PBEsol, corrected for its size, and set against HSE06's band edges", "program": "VASP 6.6.1, with our DFT code for the band edges and the permittivity, and pydefect 0.10.1 for the correction"}, "notes": ["Charges from +2 to −2 were calculated, in a supercell of 54 atoms whose images lie 11.8 Å apart. There, at one mean-value k-point, away from Γ, VASP relaxed 16 defect structures with PBEsol, and then, with r²SCAN+rVV10, the best at each charge that the defect held. A relaxation stops, often at its first step in the second functional, once it is predicted to gain under 4 meV more in the first or 8 meV in the second, and that gain is counted. One that runs out of steps may have up to 50 meV left. The size correction (after Kumagai and Oba) uses a static permittivity of 6.7.", "An electron that might trap itself beside it wasn't sought. Only the nearest neighbours are listed, so longer bonds may be left out. In such a compound of Pt, HSE06's gap may be too wide as well as too narrow, and the levels' depths err with it. The edges' error also passes into the formation energies of charged states, and of those with a shallow or localised carrier.", "The remaining notes are on the crystal's structure and ground state.", "In our tests on compounds of Rh, Ir, Pd, Pt or Au with oxygen or a halogen, the gap in r²SCAN+rVV10 was typically 30 to 50% narrower than HSE06's, which may itself be too wide.", "With spin–orbit coupling a gap in r²SCAN+rVV10 is usually too narrow, so it needn't be nearer the real one than the gap without."], "caution": "Some of these results are doubtful; see the notes after them.", "structure": {"cell": {"a": 9.661}, "sites": [["K", "8c", 0.25, 0.25, 0.25], ["Pt", "4a", 0, 0, 0], ["Cl", "24e", 0.2407, 0, 0]], "relaxed_in": "r²SCAN+rVV10", "starting_structure": "a measured one from the Crystallography Open Database"}, "values": {"host_band_gap_eV": 3.07, "stable_charges": [0], "transition_levels": [], "formation_energy_with_fermi_level_at_valence_band_top_eV": {"0": 0.24}, "formation_energy_with_fermi_level_in_mid_gap_eV": 0.24, "growth_for_these_energies": {"chemical_potentials_from_elements_at_0_K_eV": {"F": -2.49, "Cl": -1.13}, "in_equilibrium_with": ["elemental Pt", "solid KCl from the Materials Project", "solid KF from the Materials Project"]}}, "ground_state": {"method": "r²SCAN+rVV10", "program": "our DFT code", "energy_above_hull_meV_per_atom": 0, "magnetic_order": "none"}, "notes_on_the_results": {"notes": ["Aligned by the mean electrostatic potential, HSE06's valence-band top lies 0.73 eV below r²SCAN+rVV10's, and its conduction-band bottom 0.40 eV above r²SCAN+rVV10's, whose gap is 1.93 eV with the supercell's settings. These values leave out spin–orbit coupling, which narrows the ground state's gap by 0.13 eV. Unless it is said below, a deep level stays put while those edges move, so its depth changes by that edge's shift.", "At a charge of 0, it has 1 Pt at 2.01 Å and 1 K at 2.89 Å, where Cl had 1 Pt at 2.33 Å, and lies 0.5 Å off the site. At a charge of +1 the defect has the localised hole. 47% of its orbital is on one Pt, with 35% in all on three Cl nearby. The Pt's bond to F, of 2.01 Å, shortens by 0.04 Å, and its 5 bonds to Cl, of 2.30 to 2.32 Å, change by between −0.04 and +0.01 Å. Farther out, five K at 3.90 to 4.28 Å move most, by 0.16 to 0.22 Å.", "By these energies the crystal can't form from Cl₂ at 1000 K and 1 bar (−1.20 eV for Cl), so the growth that needs the least of that gas is taken, whether or not it is the best.", "The following capture's numbers are only for information, and aren't settled, since the energy of one of its two charges isn't. At a charge of +1 the defect can capture an electron from the conduction-band bottom, which frees 2.71 eV. The atoms then move, by 3.8 amu^½ Å in mass-weighted distance, and give 0.48 eV to phonons, so the emission peaks at 2.23 eV. Of that relaxation, 0.25 eV is the correction for the cell's size, mostly for the ions' polarisation beyond it. The motion and its forces are only those within the cell. By the forces that set off that motion, the phonons' mean energy is 26 meV, and so the Huang–Rhys factor is 19. That makes the band 0.26 eV wide at half its height in the cold, and 0.39 eV at 300 K. The two states' parabolas cross 2.6 eV up, which is the classical barrier to capture without light. Any error in HSE06's gap passes into these energies.", "A hole traps itself beside it by 0.35 eV, and in the perfect crystal by perhaps 0.23 eV, so the defect hardly binds it, and the energy and levels at a charge of +1 aren't counted.", "These numbers aren't settled, and are only for information. With the Fermi level at the valence-band top, the formation energy came out at −0.11 eV at a charge of +1. A localised carrier's energy is from an orbital of the distorted cell without it, and moves with its band edge from r²SCAN to HSE06. Counted from the valence-band top, the runs put the level (+1/0) at 0.35 eV.", "The remaining notes are on the crystal's structure and ground state.", "An estimate puts this formula's other structure higher. It rests on a stored DFT result in our DFT code's r²SCAN, shifted by a fit to the scale of our DFT code's r²SCAN+rVV10. Only the shift depends on a structure that a learned potential relaxed."], "on_the_method": {"known_error": "This sort of defect wasn't checked systematically, but donors' levels deeper than 0.1 eV were 0.4 eV from measured ones on average, and anion vacancies' 0.6 eV; formation energies were 0.5 eV off for Schottky and Frenkel pairs, nearly all in halides, and a like calculation of neutral oxygen vacancies was 0.8 eV off."}}, "run_times": {"this_property": ["Our DFT code, r²SCAN single point, 2 runs (9 atoms): 4 s (4×4×4 k-mesh) and 6 s (6×6×6 k-mesh) on 4 vCPUs (AMD EPYC).", "Our DFT code, r²SCAN single point with band energies, 2 runs (9 atoms, 4×4×4 k-mesh): 5 s (bands at 20 k-points) and 6 s (bands at 3 k-points) on 4 vCPUs (AMD EPYC).", "Our DFT code, HSE06 single point (9 atoms, 4×4×4 k-mesh): 14 s on 16 vCPUs (Intel Xeon).", "Our DFT code, r²SCAN single point with band energies (9 atoms, 5×5×5 k-mesh, bands at 4 k-points): 5 s on 4 vCPUs (Intel Xeon).", "Our DFT code, r²SCAN DFPT Γ-point phonons, permittivity and Born charges with their ground state (9 atoms, 4×4×4 k-mesh, further k-points of its own for the field's response): 19 s on 16 vCPUs (Intel Xeon).", "pydefect, finite-size charge corrections, 17 runs: 2 to 4 s each on 4 vCPUs, summing to 49 s.", "Its runs, timed or not, include those on the perfect crystal, and any on an element, but not those behind its hull of competing phases."]}}